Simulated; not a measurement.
{"formula": "InGeF7", "space_group": "P2_1", "property": "large polarons", "method": {"name": "r²SCAN, by Fröhlich's model and Feynman's solution of it, from the band masses, the Born charges and the vibrations at Γ", "program": "dft", "known_error": "In our tests on six simple semiconductors and halides, the electrons' coupling lay within 20% of the value that follows from measurements in five (listed by Devreese, arXiv:cond-mat/0004497) and was half of it in CuCl (whose measured phonon we took from memory), and holes, edges of d or f bands and compounds of Pb, Bi or Po weren't tested."}, "notes": ["Spin–orbit coupling is left out. Where an edge is made of the levels of In, other than s levels, it can change that carrier's mass severalfold, and the other values change with the mass.", "Masses are in electron masses, at the polar phonons' energy from each band edge, and α is the Fröhlich coupling. The model leaves out short-range forces, which can trap a carrier whatever its α.", "The remaining notes are on the crystal's structure and ground state.", "The gap of a halide in r²SCAN is typically 25 to 35% too narrow, by our tests."], "structure": {"cell": {"a": 5.518, "b": 5.256, "c": 7.898, "beta": 106.35}, "sites": [["In", "2a", 0.1353, 0, 0.2013], ["Ge", "2a", 0.3346, 0.0118, 0.7276], ["F", "2a", 0.0542, 0.209, 0.6897], ["F", "2a", 0.0547, 0.7069, 0.0152], ["F", "2a", 0.144, 0.727, 0.7075], ["F", "2a", 0.2837, 0.0098, 0.4925], ["F", "2a", 0.3962, 0.0305, 0.9561], ["F", "2a", 0.3806, 0.3248, 0.2533], ["F", "2a", 0.484, 0.8016, 0.273]], "relaxed_in": "r²SCAN", "starting_structure": "a guess, made by putting other elements into another crystal's structure, and relaxing or resizing it with learned potentials"}, "values": {"electron_frohlich_coupling": 3.55, "electron_polaron_binding_meV": 176, "electron_polaron_mass_m_e": 0.99, "hole_frohlich_coupling": 15.7, "hole_polaron_binding_meV": null, "hole_polaron_mass_m_e": null, "mean_longitudinal_polar_phonon_meV": 47}, "ground_state": {"method": "r²SCAN", "program": "dft", "energy_above_hull_meV_per_atom": 0, "magnetic_order": "none"}, "notes_on_the_results": {"notes": ["ε∞ is 2.31 and ε₀ is 7.68, and 1/ε∞ − 1/ε₀, as a mean over directions, is 0.301. The longitudinal polar modes that screen most lie between 25 and 88 meV. One mean stands for them only roughly.", "Electrons, at Γ: the conductivity mass is 0.45, and α uses ⟨√m⟩² = 0.45. Summed over the polar modes, α is 3.55, and with a mean phonon of 47 meV the length √(ħ/2mω) is 13.5 Å. The polaron is bound by 176 meV, and its mass is 0.99.", "Holes, at Γ: the conductivity mass is 9.2, and α uses ⟨√m⟩² = 8.6. Summed over the polar modes, α is 15.67, and with a mean phonon of 47 meV the length √(ħ/2mω) is 3.1 Å. The polaron is bound by 1350 meV, and its mass is 13000. With the band's anisotropy, the coupling adds to the polaron's mass, to first order, as α = 19.96 would in a round band. By direction and band, the masses run from about 2.5 to 37 or more, so one mass stands for them only roughly. The polaron's binding and mass count as no value, since so strongly coupled a carrier may well trap itself and hop, which a large polaron's model doesn't describe. Many carriers would lie further from the edge than the band was followed, so the conductivity mass and the polaron's mass are rough.", "Each band within 0.12 eV of an edge is calculated out to 0.4 Å⁻¹ from it, and interpolated smoothly between the calculated directions. The conductivity mass is from the carriers' mean squared speed in those bands, by Boltzmann's weights. Their kT is set to two fifths of the phonons' energy, so that a parabolic band's current would be carried at that energy.", "For the coupling and the range of masses, a band is taken as a parabola in each direction, which understates α and the polaron's mass where it flattens further out. Where it doesn't reach the phonons' energy, the parabola is fitted where it comes nearest to that, and is rough. In the coupling, a split-off band counts by its Boltzmann factor at 300 K, or is left out if it's over 0.04 eV away and flat in some direction. A polaron's mass is the conductivity mass times the factor that Feynman's whole solution gives for the ellipsoid that best fits its band."]}, "run_times": {"this_property": ["r²SCAN DFPT Γ-point phonons, permittivity and Born charges with their ground state (18 atoms, 48 k-points, further k-points of its own for the field's response): 77 s on 16 vCPUs (AMD EPYC).", "r²SCAN single point with band energies (18 atoms, 48 k-points, bands at 105 k-points): 19 s on 16 vCPUs (AMD EPYC).", "Together these used 26 vCPU-minutes."]}}